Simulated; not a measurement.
{"formula": "Y5Si4", "space_group": "Pnma", "property": "surface energy and work function", "of": {"face": "(0 1 0)", "termination": "Si, with Y at 0.83 Å beneath it as cut"}, "method": {"name": "r²SCAN on a slab", "program": "dft", "known_error": "In our r²SCAN tests on four faces of Fe and Ni, work functions were 0.25 to 1.0 eV too low, and Fe's mean surface energy matched measurement; other magnets' are untested."}, "notes": ["The slab was started in the crystal's magnetic order, and no other was tried at the face.", "The surface stress is rough: in our test on one face of a metal, it went from 0.8 to 1.9 N/m with the mesh and the thickness.", "The cut breaks 13.9 Y–Si (2.89 to 3.13 Å), 7.0 Y–Y (3.77 Å) and 3.5 Si–Si (2.46 Å) bonds per nm², besides 7.0 Y–Si (3.78 Å) contacts, for the two new faces together.", "The slab is bare and stoichiometric. A learned potential (PET-OMat) chose its cut and starting positions, from which r²SCAN relaxed it. A reconstruction may have been missed, and no other thickness was tried."], "caution": "The crystal's structure or ground state is in some doubt; see the notes after the results.", "structure": {"cell": {"a": 7.468, "b": 14.657, "c": 7.683}, "sites": [["Y", "4c", 0.1411, 0.25, 0.0099], ["Y", "8d", 0.0333, 0.598, 0.6835], ["Y", "8d", 0.1862, 0.622, 0.1788], ["Si", "4c", 0.0173, 0.25, 0.6012], ["Si", "4c", 0.2561, 0.25, 0.375], ["Si", "8d", 0.1406, 0.0416, 0.9743]], "relaxed_in": "r²SCAN", "starting_structure": "a calculated one from the Materials Project", "slab": {"atoms": 36, "thickness_A": 14.7, "surface_cell": {"a": 7.47, "b": 7.68, "gamma": 90.0}}}, "values": {"surface_energy_J_per_m2": 1.13, "work_function_eV": 4.48, "tensile_surface_stress_averaged_over_directions_N_per_m": 0.3, "outer_atoms_move_out_from_slab_middle_A": {"Si": -0.14}}, "ground_state": {"method": "r²SCAN", "program": "dft", "energy_above_hull_meV_per_atom": 12, "magnetic_order": "ferromagnetic", "kind_of_order_is_decided_in_this_method": false}, "notes_on_the_results": {"notes": ["The remaining notes are on the crystal's structure and ground state.", "The magnetic order is undecided, since the lowest states are too close to rank with confidence. DFT often gives a metal weak moments that the real one lacks, so this one's may not be real."]}, "run_times": {"this_property": ["The learned potential PET-OMat, first guess at the structure, which DFT may not use (36 atoms): 9 s on 4 vCPUs (AMD EPYC).", "The learned potential PET-OMat, screening and relaxations of candidate slabs, 4 runs: from 55 s (at most 96 atoms, 1 face) to 3.3 min (at most 177 atoms, 5 faces) on 16 vCPUs (AMD EPYC), summing to 8.0 min.", "r²SCAN relaxation in a fixed cell, 5 runs (spin-polarised, cell with vacuum): from 57 s (36 atoms, 25 k-points, 4 steps) to 4.8 min (72 atoms, 15 k-points, 5 steps) on 16 vCPUs (AMD EPYC), summing to 15 min.", "r²SCAN single point, 5 runs (spin-polarised): from 2.2 min (36 atoms, 64 k-points, cell with vacuum) to 4.8 min (72 atoms, 32 k-points, cell with vacuum) on 16 vCPUs (AMD EPYC), summing to 16 min.", "r²SCAN single point (72 atoms, 32 k-points, spin-polarised, cell with vacuum): 4.7 min on 32 vCPUs (AMD EPYC).", "Together these used 13 vCPU-hours.", "These runs were for 3 cuts of its faces together."]}}